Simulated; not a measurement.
{"formula": "HfMo4", "space_group": "C2/m", "property": "electric field gradients and quadrupole couplings", "method": {"name": "r²SCAN", "program": "dft", "known_error": "In our tests on 74 crystals, 83 quadrupole couplings of various elements lay typically 10% from the measured ones, and within 25% four times in five, though small ones can be far off."}, "notes": ["The gradients are for atoms at rest. Vzz is the tensor's principal value of largest size. A coupling is the size of eQVzz/h, for the isotope's tabulated quadrupole moment Q (Stone, IAEA, INDC(NDS)-0833, 2021). A site's number counts its element's sites in the structure's order.", "Spin–orbit coupling is left out, which can move the gradients at and beside Hf. In our tests it moved some heavy elements' by next to nothing, and Bi's in Bi₂Se₃ by over half."], "caution": "Some of these results are doubtful; see the notes after them.", "structure": {"cell": {"a": 13.088, "b": 4.462, "c": 2.861, "beta": 97.99}, "sites": [["Hf", "2a", 0, 0, 0], ["Mo", "4i", 0.2019, 0, 0.7894], ["Mo", "4i", 0.3942, 0, 0.5809]], "relaxed_in": "r²SCAN", "starting_structure": "a calculated one from the Alexandria database"}, "values": {"sites": {"Hf": {"Vzz_1e21_V_per_m2": 8.91, "asymmetry": 0.01, "Vzz_axis": "towards a neighbouring Hf", "isotope": "177Hf", "quadrupole_coupling_size_MHz": 726, "highest_NQR_line_MHz": 156}, "Mo1": {"Vzz_1e21_V_per_m2": -2.25, "asymmetry": 0.58, "isotope": "95Mo", "quadrupole_coupling_size_MHz": 1.2, "highest_NQR_line_MHz": 0.339}, "Mo2": {"Vzz_1e21_V_per_m2": -2.92, "asymmetry": 0.16, "isotope": "95Mo", "quadrupole_coupling_size_MHz": 1.55, "highest_NQR_line_MHz": 0.464}}}, "ground_state": {"method": "r²SCAN", "program": "dft", "energy_above_hull_meV_per_atom": 95, "magnetic_order": "none"}, "notes_on_the_results": {"notes": ["At Mo1 and Mo2, a coarser mesh of k-points may change the gradient by up to a quarter, or by 0.04 × 10²¹ V/m² where it is small."]}, "run_times": {"this_property": ["r²SCAN single point with electric field gradients, 2 runs (5 atoms): 9 s (2,304 k-points) and 14 s (5,040 k-points) on 16 vCPUs (AMD EPYC)."]}}